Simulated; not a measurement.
{"material": "amorphous SiO₂/largely crystalline HfO₂ with an oxide layer of 50% Ca and 50% Po", "family": "dipole layers between amorphous silica and largely crystalline hafnia", "design": {"dopant": "Ca", "codopant": "Po", "share": 50}, "added_cations_1e14_per_cm2": {"Ca": 3.63, "Po": 3.63}, "method": "Learned potentials made this structure. NEP89 quenched the two films, and PET-MAD relaxed them, and then, with every mass set to 25 u, melted the middle of the stack at 5000 K, held it at 3200 K for 4.5 ps, cooled it to 1400 K in 9 ps and then to 100 K, and relaxed it. r²SCAN at 500 eV (PAW, Γ point, dipole correction) then relaxed it for up to 12 steps, towards 0.12 eV/Å. Atoms tagged 0 stayed where the potentials put them, and those tagged 2 moved as one body. The undoped stacks' and crystalline oxides' values were calculated beforehand in the DFT code, with the same PAW files. A threshold shift is the vacuum step of a blank, which is the same stack with a layer of HfO₂, less this stack's.", "check_against_measurements": "This method missed its check: for six elements, differences between mean shifts were 0.32 V off, where 0.25 was allowed and predicting no change gives 0.44. That supports a large change's direction, and not its size. The other quantities are unchecked. No measured shift was compared for Ca. No measured shift was compared for Po.", "limits": "There is no silicon channel, gate metal or fixed charge, and the layer was put at the interface by hand. The potentials have no explicit long-range electrostatics. PET-MAD's energies favour large dipoles more than r²SCAN's do, so it probably exaggerates differences between layers. The slab's free faces can set its gap. The melt's height is fixed by an assumed volume for each oxide, which the added thickness mostly repeats.", "note": "This is one small glass. Its step scatters from glass to glass by 0.6 to 1.2 V, depending on the layer, so only the mean of many is a prediction. A state's shares are as the DFT code divides it among the atoms, and another division would give other shares.", "zero_of_the_shifts": "The blank only adds HfO₂ to HfO₂, which should shift nothing, yet its vacuum step lies 0.26 ± 0.05 V from that of the stack with no layer, for an unknown cause. So the zero of these shifts is unsure by about that much, and those from the blank were mostly more negative than the measured ones.", "threshold_shift_of_all_cells_V": {"mean": -0.968, "standard_error": 0.074, "cells": 127, "mean_from_the_stack_with_no_layer": -0.707}, "r2SCAN": {"vacuum_step_hafnia_less_silica_eV": 0.549, "slab_gap_eV": 1.89, "highest_filled_state_shares": {"O": 0.94, "Si": 0.0, "Hf": 0.06, "Ca": 0.0, "Po": 0.0}, "lowest_empty_state_shares": {"O": 0.48, "Si": 0.05, "Hf": 0.0, "Ca": 0.0, "Po": 0.47}, "threshold_shift_V": -2.094, "largest_force_left_eV_per_angstrom": 1.145, "dopants": {"Ca": {"effective_coordination_number": 5.5, "oxygen_bond_angstrom": 2.378, "share_of_its_oxygens_on_Si": 0.32, "share_of_its_oxygens_on_Hf": 0.82}, "Po": {"effective_coordination_number": 3.48, "oxygen_bond_angstrom": 2.087, "share_of_its_oxygens_on_Si": 0.46, "share_of_its_oxygens_on_Hf": 0.38}}, "Si_O_Si_bridges": 40, "oxygens_on_one_Si": 16, "O_O_bonds": 0}, "structure_from_the_learned_potentials": {"cell_angstrom": [10.5, 10.5, 29.0], "elements": "O Si Si Si O O O Si O O O O O O O Si O O Si Si O O Si O O Si O O Si O Si O Si O Si O O O Si O O O O O Si Si O O O Si O O O O Si O O Si O O O O O Si O Si O Si Si Si O O O O O Hf O Hf O O Hf Hf Hf Hf Hf O O O Hf O O O O Hf O Hf O O O O O O O O O O O O O Hf O Hf Hf O Hf Hf O O O O Hf Hf O O O Hf O O Hf O Hf Hf Hf O O O Hf O O O O Hf O O O O Ca Ca Ca Ca O Po O O O Po O O O Po O O Po O", "tags": "11101010011010101100010010001110100001111110111101101010100001010011101011112111111121212122222122121222122212212221111121112221112222112212212111111111111111111111", "positions_angstrom": [[3.434, 10.122, 15.842], [7.741, 9.335, 10.097], [10.337, 3.325, 16.148], [6.634, 8.382, 7.389], [4.299, 4.702, 15.269], [3.826, 2.789, 8.704], [0.209, 10.018, 12.331], [9.465, 2.589, 8.157], [0.504, 2.255, 7.693], [4.314, 1.28, 13.721], [2.111, 3.932, 13.294], [0.215, 10.23, 7.65], [7.134, 8.462, 11.33], [9.564, 5.928, 5.969], [7.662, 0.38, 10.404], [0.152, 10.073, 6.015], [0.994, 1.999, 12.054], [7.771, 5.077, 10.901], [8.408, 1.641, 5.72], [4.251, 2.934, 7.164], [5.741, 6.997, 7.391], [5.236, 10.135, 11.888], [5.97, 5.375, 7.312], [7.142, 5.053, 6.248], [9.855, 6.68, 10.861], [5.689, 0.572, 5.982], [8.088, 7.968, 6.846], [10.138, 7.206, 8.28], [1.218, 0.494, 11.504], [8.714, 5.631, 13.135], [6.52, 4.297, 10.256], [8.391, 1.663, 7.355], [3.818, 3.223, 10.28], [6.766, 9.087, 8.831], [2.854, 0.858, 6.028], [1.548, 0.157, 5.356], [4.211, 0.313, 5.312], [1.219, 0.661, 9.877], [10.322, 7.767, 9.778], [1.403, 8.084, 10.097], [4.908, 4.41, 10.692], [6.69, 7.97, 18.302], [2.353, 3.882, 10.695], [4.683, 4.481, 6.865], [3.567, 8.592, 16.364], [6.23, 8.434, 14.85], [4.608, 7.771, 10.915], [9.292, 2.339, 9.747], [3.076, 2.492, 6.103], [9.188, 5.456, 11.643], [10.398, 4.33, 11.654], [6.43, 4.784, 8.748], [9.303, 9.005, 9.888], [9.149, 4.119, 7.76], [5.623, 8.574, 11.924], [2.651, 0.53, 7.638], [7.594, 7.753, 15.271], [9.586, 7.378, 6.746], [9.504, 0.503, 5.321], [8.792, 3.213, 5.321], [6.974, 1.133, 5.131], [4.1, 1.921, 11.146], [6.045, 9.573, 6.476], [4.11, 0.737, 12.246], [5.433, 1.809, 7.018], [8.686, 4.574, 6.266], [2.682, 10.461, 12.015], [8.141, 1.84, 10.821], [1.292, 3.567, 11.947], [1.196, 0.878, 8.272], [8.553, 1.869, 12.362], [10.424, 8.464, 5.849], [8.364, 2.76, 20.202], [3.189, 5.841, 17.956], [8.427, 5.274, 19.641], [8.426, 6.876, 18.495], [10.156, 1.34, 22.054], [4.938, 6.71, 18.609], [6.544, 10.02, 14.703], [7.386, 4.945, 15.36], [4.93, 1.521, 18.49], [10.101, 3.772, 19.709], [10.06, 9.657, 19.738], [6.663, 9.355, 19.762], [6.656, 5.119, 23.442], [9.568, 6.294, 16.978], [4.907, 9.071, 23.807], [6.107, 0.352, 17.383], [4.907, 7.703, 22.336], [3.419, 8.433, 17.985], [3.151, 3.868, 21.856], [6.655, 6.586, 22.048], [10.159, 3.868, 21.859], [10.155, 5.117, 23.445], [3.153, 1.339, 22.051], [5.946, 4.031, 16.332], [4.902, 3.821, 23.807], [1.408, 9.067, 23.808], [10.344, 7.575, 14.206], [10.154, 6.587, 22.052], [4.98, 0.006, 19.898], [1.407, 3.82, 23.819], [1.404, 1.01, 23.869], [8.405, 1.014, 23.868], [4.869, 8.006, 20.206], [8.402, 6.265, 23.866], [6.662, 3.866, 21.859], [4.906, 1.012, 23.861], [5.026, 8.03, 15.927], [4.906, 2.452, 22.335], [6.663, 9.116, 21.853], [8.932, 6.298, 15.087], [1.405, 7.702, 22.333], [1.404, 6.264, 23.866], [8.406, 7.704, 22.334], [1.427, 6.904, 18.347], [6.395, 5.459, 17.844], [1.532, 3.309, 16.195], [1.356, 10.288, 20.206], [5.048, 5.35, 20.001], [10.155, 10.364, 23.439], [3.116, 9.525, 19.819], [1.886, 7.738, 20.052], [0.821, 5.332, 19.244], [3.157, 6.588, 22.052], [6.658, 10.367, 23.438], [10.158, 9.116, 21.852], [8.248, 0.041, 19.454], [6.664, 4.112, 19.719], [8.389, 8.063, 20.25], [1.405, 2.455, 22.343], [8.407, 2.456, 22.34], [3.154, 10.364, 23.438], [8.41, 3.822, 23.817], [10.49, 0.313, 17.934], [1.233, 2.776, 20.2], [3.154, 5.116, 23.443], [6.659, 1.338, 22.048], [4.983, 2.732, 20.129], [4.907, 6.264, 23.869], [8.409, 9.07, 23.809], [5.305, 0.98, 15.457], [3.155, 9.116, 21.851], [3.014, 0.646, 18.371], [2.357, 6.757, 12.658], [4.393, 2.374, 16.699], [9.136, 0.264, 13.941], [8.265, 3.422, 13.96], [8.312, 1.434, 17.65], [2.973, 4.217, 19.7], [10.215, 8.105, 18.498], [2.338, 4.941, 15.054], [6.557, 2.934, 18.056], [2.293, 7.723, 15.802], [6.66, 2.407, 15.255], [1.58, 0.806, 16.784], [5.609, 7.939, 13.404], [10.127, 4.516, 15.08], [9.825, 3.311, 17.688], [2.86, 6.718, 10.788], [9.622, 2.012, 15.484], [0.567, 10.089, 15.228], [1.41, 8.719, 13.938], [6.821, 2.747, 10.501]]}, "structure_after_r2SCAN": {"cell_angstrom": [10.5, 10.5, 29.0], "elements": "O Si Si Si O O O Si O O O O O O O Si O O Si Si O O Si O O Si O O Si O Si O Si O Si O O O Si O O O O O Si Si O O O Si O O O O Si O O Si O O O O O Si O Si O Si Si Si O O O O O Hf O Hf O O Hf Hf Hf Hf Hf O O O Hf O O O O Hf O Hf O O O O O O O O O O O O O Hf O Hf Hf O Hf Hf O O O O Hf Hf O O O Hf O O Hf O Hf Hf Hf O O O Hf O O O O Hf O O O O Ca Ca Ca Ca O Po O O O Po O O O Po O O Po O", "tags": "11101010011010101100010010001110100001111110111101101010100001010011101011112111111121212122222122121222122212212221111121112221112222112212212111111111111111111111", "positions_angstrom": [[3.156, 10.476, 15.481], [7.656, 9.248, 10.17], [10.077, 3.864, 16.052], [6.634, 8.382, 7.389], [4.114, 5.16, 14.981], [3.826, 2.789, 8.704], [-0.108, 10.242, 12.096], [9.465, 2.589, 8.157], [0.504, 2.255, 7.693], [4.329, 1.466, 13.515], [1.958, 4.128, 13.465], [0.215, 10.23, 7.65], [6.985, 8.32, 11.321], [9.564, 5.928, 5.969], [7.631, 0.261, 10.618], [0.152, 10.073, 6.015], [1.005, 2.064, 12.156], [7.727, 4.772, 10.98], [8.408, 1.641, 5.72], [4.251, 2.934, 7.164], [5.741, 6.997, 7.391], [5.046, 9.945, 11.985], [5.97, 5.375, 7.312], [7.142, 5.053, 6.248], [9.753, 6.514, 10.689], [5.689, 0.572, 5.982], [8.088, 7.968, 6.846], [10.138, 7.206, 8.28], [1.106, 0.613, 11.482], [8.584, 5.887, 13.022], [6.474, 4.134, 10.197], [8.391, 1.663, 7.355], [3.767, 3.128, 10.303], [6.766, 9.087, 8.831], [2.854, 0.858, 6.028], [1.548, 0.157, 5.356], [4.211, 0.313, 5.312], [1.24, 0.758, 9.87], [10.262, 7.725, 9.786], [1.306, 8.054, 10.228], [4.913, 4.238, 10.733], [6.042, 8.487, 18.038], [2.359, 3.85, 10.83], [4.683, 4.481, 6.865], [3.042, 9.002, 16.077], [5.961, 8.518, 15.1], [4.465, 7.532, 11.207], [9.272, 2.253, 9.734], [3.076, 2.492, 6.103], [9.108, 5.397, 11.616], [10.348, 4.329, 11.764], [6.43, 4.784, 8.748], [9.208, 8.916, 9.927], [9.149, 4.119, 7.76], [5.543, 8.417, 12.072], [2.651, 0.53, 7.638], [7.211, 7.842, 15.912], [9.586, 7.378, 6.746], [9.504, 0.503, 5.321], [8.792, 3.213, 5.321], [6.974, 1.133, 5.131], [3.982, 1.681, 10.945], [6.045, 9.573, 6.476], [3.983, 0.651, 12.2], [5.433, 1.809, 7.018], [8.686, 4.574, 6.266], [2.49, 10.44, 12.096], [8.056, 1.795, 10.765], [1.273, 3.632, 12.121], [1.196, 0.878, 8.272], [8.338, 2.032, 12.312], [10.424, 8.464, 5.849], [7.76, 3.515, 19.873], [2.505, 6.374, 17.423], [7.776, 5.993, 19.039], [7.916, 7.666, 18.018], [9.528, 2.05, 21.708], [4.3, 7.31, 18.254], [6.31, 10.078, 14.851], [7.209, 5.189, 15.202], [4.38, 2.103, 18.285], [9.512, 4.527, 19.434], [9.568, 10.304, 19.459], [6.049, 10.018, 19.38], [6.028, 5.829, 23.096], [9.55, 6.872, 16.756], [4.279, 9.781, 23.461], [5.627, 0.711, 17.409], [4.279, 8.413, 21.99], [2.698, 8.979, 17.678], [2.523, 4.578, 21.511], [6.027, 7.296, 21.702], [9.531, 4.578, 21.514], [9.527, 5.827, 23.099], [2.526, 2.049, 21.705], [5.631, 4.358, 16.079], [4.275, 4.531, 23.461], [0.78, 9.777, 23.462], [9.42, 8.33, 13.993], [9.527, 7.297, 21.706], [4.361, 0.69, 19.715], [0.78, 4.53, 23.473], [0.777, 1.72, 23.523], [7.777, 1.724, 23.522], [4.214, 8.685, 19.82], [7.774, 6.975, 23.52], [6.035, 4.576, 21.513], [4.279, 1.722, 23.515], [4.494, 8.242, 15.865], [4.278, 3.163, 21.99], [6.035, 9.826, 21.507], [8.656, 6.612, 14.971], [0.777, 8.412, 21.988], [0.776, 6.974, 23.52], [7.778, 8.414, 21.988], [0.709, 7.556, 17.93], [5.533, 5.847, 17.44], [1.231, 3.783, 16.367], [0.79, 11.118, 19.905], [4.43, 6.05, 19.692], [9.528, 11.074, 23.094], [2.466, 10.204, 19.513], [1.055, 8.554, 19.681], [0.267, 6.068, 19.036], [2.529, 7.298, 21.706], [6.03, 11.077, 23.092], [9.53, 9.826, 21.506], [7.744, 0.676, 19.222], [6.063, 4.788, 19.388], [7.812, 8.694, 19.834], [0.777, 3.165, 21.997], [7.78, 3.167, 21.995], [2.527, 11.074, 23.092], [7.783, 4.532, 23.472], [10.054, 0.981, 17.553], [0.609, 3.484, 19.845], [2.526, 5.826, 23.097], [6.031, 2.048, 21.703], [4.324, 3.453, 19.754], [4.279, 6.974, 23.523], [7.781, 9.78, 23.464], [5.078, 1.214, 15.373], [2.527, 9.826, 21.506], [2.496, 1.266, 17.992], [2.096, 6.87, 12.843], [4.098, 2.745, 16.294], [8.692, 0.408, 13.918], [8.087, 3.643, 13.849], [7.871, 2.058, 17.491], [2.342, 4.859, 19.361], [9.588, 8.903, 18.009], [2.173, 5.397, 15.176], [6.073, 3.398, 17.85], [1.781, 8.114, 15.492], [6.58, 2.525, 15.204], [1.12, 1.357, 16.39], [5.75, 7.855, 13.581], [10.015, 5.046, 14.96], [9.272, 3.941, 17.433], [2.668, 6.643, 11.023], [9.587, 2.5, 15.286], [0.235, 10.482, 14.893], [0.788, 8.968, 13.684], [6.748, 2.564, 10.18]]}, "run_times": ["melt and quench of 2 cells with the learned potential PET-MAD, 64 runs (164 atoms): 1,978 to 8,835 s each on 4 vCPUs (AMD EPYC, Intel Xeon).", "r²SCAN relaxation, 127 runs (164 atoms): 495 to 2,556 s each on 16 vCPUs (AMD EPYC, Intel Xeon).", "HSE06 single point, 4 runs (164 atoms): 1,406 to 2,789 s each on 16 vCPUs (Intel Xeon)."]}